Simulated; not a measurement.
{"film": "hydrogenated amorphous silicon, with 10% H", "guest": "Be", "method": "Plane-wave PAW DFT in our DFT code, at Γ, in fixed periodic cells with one added atom of the guest. Many starts were proposed by a learned potential, and r²SCAN found every structure here, with a cutoff of 330 eV, coarse grids and a held total spin. Energies are single points at those structures, with a free spin and the program's search for lower electronic states, in r²SCAN, r²SCAN+rVV10 and PBEsol at 570 eV, and in HSE06 and DD-PBE0 at 510 eV. (The cutoffs are smooth, and the program's warnings quote their upper ends, 10% higher.) Another method may prefer another site, spin or path than r²SCAN's. DD-PBE0 is PBE0 with 1/ε∞ of exact exchange, here 0.09. A full shell with a wide gap was tested for a magnetic state only in r²SCAN. There is no spin–orbit coupling, and no thermal or zero-point term. A cell's highest filled and lowest empty Kohn–Sham levels are given where they lie at the guest, shifted for its images, which can put them outside the gap.", "cells": "The film is modelled by 6 periodic cells, with no surface, which were chosen from 20 for a low energy, a wide gap and few dangling bonds. First learned NEP potentials quenched them from the melt at a median rate of about 20 K/ps and a chosen density, with springs against gas molecules, and the learned PET-MAD-S 1.6 annealed those. r²SCAN, in an earlier build of our DFT code, then aged each by keeping whichever of over 100 local disturbances lowered it, and r²SCAN+rVV10 relaxed it to zero stress. This record uses 3 of them.", "check_against_measurements": "We found no measured energy of solution or charge level to check these against. Ten ions' bonds in silica, two silicate glasses and As₂Se₃ were a mean of 3.7% from those in X-ray absorption, and mostly too long, which missed our mark of 3%. The measured ions have compensating charges nearby, which these lack, and six are in a glass of another composition.", "known_errors": "Cells scatter by a median 0.14 eV, and in 10 trials another seed's first search moved the stablest energy by a mean of 0.15 eV (each about 6% of a typical one), and at worst by 0.65 eV. In cells four times as large, 9 energies at charge +1 moved by a mean of 0.02 eV (about 1%), 16 at +2 by 0.10 eV (2%), and 10 at higher charges by 0.25 eV (5%), and at worst by 0.53 eV. About a tenth of charged sites have a potential that is centred away from the guest, and can be further off. VASP's r²SCAN, at the same structures, differed from 21 energies of solution by a mean of 0.04 eV (1.5%). A search twice as hard found a site over 0.1 eV lower for 16 of 81 charges, and ended that much higher for 3. Real films have rarer and deeper sites, and other defects, than a few small cells do, and their density may differ.", "film_alone": {"atoms_in_a_cell": {"H": 12, "Si": 108}, "density_g_per_cm3": 2.16, "r²SCAN_permittivity_at_Γ_as_a_median_of_three_cells": {"static": 11.52, "optical": 11.04}, "gap_at_Γ_eV": {"r²SCAN": 1.27, "r²SCAN+rVV10": 1.26, "PBEsol": 1.04, "HSE06": 1.65, "DD-PBE0": 1.51}}, "definitions": "An energy of solution is that of moving one atom from its own crystal (hcp Be, relaxed in each semilocal method on a dense mesh), or from the vacuum, to the lowest site found in a cell. Any electrons go to or from the middle of that method's gap. A real contact sets another Fermi level, and each eV higher adds the charge × 1 eV, so a negative energy needn't mean that the metal dissolves. A charge is the whole cell's, and needn't be the guest's oxidation state. Its images are corrected by Kumagai and Oba's scheme. Charges from 0 to +2 were tried. A learned potential relaxed over 100 starts in a cell, in its voids and its bonds, and at each charge r²SCAN relaxed the lowest few and some others. The guest replaces no atom, so a slow reaction with the film could end lower. A charge has values only if r²SCAN leaves no loose electron, hole or spin in the film in at least half of the cells, though the film's own bonds may take up or give a pair of electrons. A level under 0 or over the gap lies in a band. Two of the film's atoms count as bonded up to 0.33 Å over their covalent radii's sum, unless both are Si, Ge, B or P and they share two or more N, O or C neighbours. A bond is listed as broken or made only if their distance also changes by over 0.5 Å, and a metal's contacts with metals, Si or Ge aren't listed.", "stablest_charge_at_mid-gap": {"r²SCAN": "0", "r²SCAN+rVV10": "0", "PBEsol": "0", "HSE06": "0", "DD-PBE0": "0"}, "its_mean_energy_of_solution_eV": {"from_its_crystal": {"r²SCAN": 0.46, "r²SCAN+rVV10": 0.4, "PBEsol": 0.45}, "from_the_free_atom": {"r²SCAN": -3.33, "r²SCAN+rVV10": -3.48, "PBEsol": -3.53, "HSE06": -3.16, "DD-PBE0": -3.21}}, "mean_charge_levels_over_the_valence_edge_eV": {"r²SCAN": {"+2/0": 0.33}, "r²SCAN+rVV10": {"+2/0": 0.33}, "PBEsol": {"+2/0": 0.31}, "HSE06": {"+2/0": 0.52}, "DD-PBE0": {"+2/0": 0.49}}, "methods_agree_on": {"the_stablest_charge": true, "the_sign_from_its_crystal": true, "the_sign_from_the_free_atom": true}, "by_charge": {"0": {"mean_from_its_crystal_eV": {"r²SCAN": 0.46, "r²SCAN+rVV10": 0.4, "PBEsol": 0.45}, "mean_from_the_free_atom_eV": {"r²SCAN": -3.33, "r²SCAN+rVV10": -3.48, "PBEsol": -3.53, "HSE06": -3.16, "DD-PBE0": -3.21}, "r²SCAN_lowest_sites": {"cell 1": {"from_its_crystal_eV": 0.26, "film's_bonds_changed": {"broken": {"Si–Si": 1}}, "neighbours_Å": "Si 2.15, Si 2.18, Si 2.33, Si 2.40", "cell's_moment_μB": 0, "atoms_within_3.6_Å_of_the_guest_xyz": "Si 0.45 2.06 0.41; Si 1.20 -1.71 0.65; Si -1.51 -0.29 -1.75; Si -1.61 -1.78 -0.04; Si 1.97 -1.48 -1.61; Si 0.24 -0.98 -3.13; Si -0.79 2.45 2.29; Si -2.62 -1.29 2.04; Si -0.14 -3.57 0.21"}, "cell 2": {"from_its_crystal_eV": 0.9, "film's_bonds_changed": {"broken": {"Si–Si": 1}}, "neighbours_Å": "Si 2.26, Si 2.27, Si 2.27, Si 2.31, Si 2.33, Si 2.33", "cell's_moment_μB": 0, "atoms_within_3.6_Å_of_the_guest_xyz": "Si -0.66 1.94 -0.95; Si -1.15 -1.67 -1.02; Si 2.23 -0.25 -0.39; Si 0.74 0.39 -2.15; Si -1.83 0.98 1.07; Si 1.25 -0.70 1.84; Si -0.38 0.59 2.93; Si -3.05 -0.41 -0.41; Si 0.21 -3.44 -0.29; Si 0.30 -2.85 1.97; Si -0.58 -1.22 -3.24; Si -2.65 1.38 -2.01"}, "cell 3": {"from_its_crystal_eV": 0.22, "film's_bonds_changed": {"broken": {"Si–Si": 2}, "made": {"Si–Si": 1}}, "neighbours_Å": "Si 2.28, Si 2.29", "cell's_moment_μB": 0, "atoms_within_3.6_Å_of_the_guest_xyz": "Si 1.82 -0.95 -1.00; Si -1.60 0.74 -1.47; Si 0.28 0.24 2.67; H -0.61 1.21 -2.51; Si 0.76 2.38 1.51; H -2.20 -1.46 1.80; Si -2.06 -0.38 2.82; Si 1.85 0.30 -3.02"}}}, "+2": {"mean_from_its_crystal_eV": {"r²SCAN": 1.08, "r²SCAN+rVV10": 1.0, "PBEsol": 0.88}, "mean_from_the_free_atom_eV": {"r²SCAN": -2.72, "r²SCAN+rVV10": -2.88, "PBEsol": -3.1, "HSE06": -2.56, "DD-PBE0": -2.67}, "r²SCAN_lowest_sites": {"cell 1": {"from_its_crystal_eV": 1.3, "charge_correction_in_that_eV": 0.49, "film's_bonds_changed": "none", "neighbours_Å": "Si 2.26, Si 2.35, Si 2.36, Si 2.44, Si 2.49", "cell's_moment_μB": 0, "atoms_within_3.6_Å_of_the_guest_xyz": "Si 1.28 -1.61 -0.93; Si 0.28 1.81 -1.48; Si -0.30 0.58 2.27; Si -0.84 2.22 0.57; Si -1.26 -1.64 -1.38; Si -2.60 -1.39 0.55; Si -0.94 -1.74 2.35; Si -0.95 0.18 -2.95"}, "cell 2": {"from_its_crystal_eV": 1.23, "charge_correction_in_that_eV": 0.51, "film's_bonds_changed": {"broken": {"Si–Si": 1}, "made": {"Si–Si": 1}}, "neighbours_Å": "Si 2.23, Si 2.26, Si 2.27, Si 2.29, Si 2.35, Si 2.38", "cell's_moment_μB": 0, "atoms_within_3.6_Å_of_the_guest_xyz": "Si 2.19 -0.26 -0.31; Si -0.66 1.90 -1.02; Si -1.04 -1.69 -1.09; Si -1.84 0.93 1.00; Si 0.78 0.36 -2.19; Si 1.24 -0.80 1.87; Si -0.41 0.54 2.87; Si -3.00 -0.49 -0.49; Si 0.34 -3.45 -0.38; Si 0.33 -2.97 1.91; Si -0.50 -1.28 -3.32; Si -2.62 1.30 -2.10"}, "cell 3": {"from_its_crystal_eV": 0.71, "charge_correction_in_that_eV": 0.38, "film's_bonds_changed": {"broken": {"Si–H": 2, "Si–Si": 5}, "made": {"Si–H": 1, "Si–Si": 6}}, "neighbours_Å": "H 1.36, H 1.58, H 1.78, Si 2.23", "cell's_moment_μB": 0, "atoms_within_3.6_Å_of_the_guest_xyz": "H -1.06 -0.84 0.00; H 0.47 0.35 1.46; H -0.74 1.61 -0.18; Si 2.07 0.14 -0.81; Si -2.09 1.73 -0.93; Si 0.50 1.25 2.70; H -2.05 -0.24 2.27; H -0.20 -2.22 -2.33; Si -2.15 0.29 -2.80"}}}}, "charges_with_no_value": {"+1": "In r²SCAN much of the spin lies in the film, away from the guest, in most or all of the cells."}, "doubts": ["Some of these results are doubtful; see the notes after them."], "notes_on_the_results": {"doubts": ["No lower charge than the stablest was tried.", "At charge 0 in cell 2, in r²SCAN, r²SCAN+rVV10 and PBEsol, an electron lies in the film, away from the guest.", "At charge 0 in cell 3, a site that was lower only by the film's own settling was passed over.", "At charge +2 in cell 3, the film ends 0.21 eV lower in r²SCAN once the guest is taken out again, and that gain isn't counted."]}, "run_times": ["the guest's starting places, by geometry alone, 3 runs: 11 to 15 s each on 4 vCPUs (AMD EPYC 9755).", "relaxations with a learned potential, and not DFT, 18 runs (121 atoms): 2 to 15 s each on one shared H100.", "relaxations at each charge, in r²SCAN at the searches' cutoff, in our DFT code, 3 runs (121 atoms): 54 to 71 s each on one H100.", "single points in r²SCAN, then r²SCAN+rVV10, then PBEsol, with the search for lower states, in our DFT code, 9 runs (120 to 121 atoms): 88 to 310 s each on 8 vCPUs (AMD EPYC, AMD EPYC 9755).", "single points in HSE06, then DD-PBE0, with the search for lower states, in our DFT code, 3 runs (120 atoms): 24 to 35 s each on one H200.", "relaxations of the film with the guest taken out, in r²SCAN at the searches' cutoff, in our DFT code, 5 runs (120 atoms): 868 to 1,561 s each on 4 vCPUs (AMD EPYC 9755).", "single points in HSE06, then DD-PBE0, with the search for lower states, in our DFT code, 6 runs (121 atoms): 25 to 37 s each on one H100.", "relaxations at each charge, in r²SCAN at the searches' cutoff, in our DFT code (121 atoms): 198 s on 4 vCPUs (AMD EPYC 9755).", "single points in r²SCAN, with the search for lower states, in our DFT code, 3 runs (120 atoms): 91 to 196 s each on 8 vCPUs (AMD EPYC 9755).", "the free atom in r²SCAN, in our DFT code (1 atoms): 161 s on 8 vCPUs (AMD EPYC).", "the free atom in r²SCAN+rVV10, in our DFT code (1 atoms): 165 s on 8 vCPUs (AMD EPYC).", "the free atom in PBEsol, in our DFT code (1 atoms): 28 s on 8 vCPUs (AMD EPYC).", "the free atom in HSE06, in our DFT code (1 atoms): 61 s on 8 vCPUs (AMD EPYC).", "the free atom in DD-PBE0, in our DFT code (1 atoms): 45 s on 8 vCPUs (AMD EPYC 9755).", "the guest's own crystal, relaxed in r²SCAN, in our DFT code (2 atoms): 19 s on 8 vCPUs (AMD EPYC).", "the guest's own crystal, relaxed in r²SCAN+rVV10, in our DFT code (2 atoms): 23 s on 8 vCPUs (AMD EPYC).", "the guest's own crystal, relaxed in PBEsol, in our DFT code (2 atoms): 16 s on 8 vCPUs (AMD EPYC)."]}